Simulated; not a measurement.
{"material": "amorphous Ga₃₉Zn₃₃In₂₈ oxide", "family": "amorphous oxide semiconductors", "design": {"base": "Zn", "second": "In", "second_percent": 28, "third": "Ga", "third_percent": 39, "fourth": null, "fourth_percent": 0}, "nominal_atomic_percent": {"Ga": 16.7, "In": 11.99, "O": 57.17, "Zn": 14.13}, "method": "One cell of this glass, which learned potentials quenched from the melt and DFT then relaxed. One cell's values scatter about the glass's. Springs kept the hot anions from pairing. So fast a quench leaves more disorder than a real glass has, and the composition may really crystallise or unmix. VASP then calculated the cells in r²SCAN+rVV10 at one k-point, without spin. A cell counts as relaxed if no force is over 0.15 eV/Å. A learned potential proposes how the ions follow a strain or a field, and directions in which it slides are pinned. That can leave one cell's modulus a fifth too high. The moduli are Voigt's averages, an upper bound. Neighbours are counted within 1.32 times the cation's usual distance to its three nearest anions, and their means are over the cations. The mean bond length averages each kind of bond's median. The formation energy is from the elements' crystals and molecules, whose runs had their own cutoff and k-meshes, with no correction. The electrons' responses are plain r²SCAN's. ε∞ is from our DFT code, by perturbation theory on a 3×3×3 mesh, with the cells as VASP had relaxed them. The ions' part of κ is VASP's, with Born charges from a finite field at one k-point. The spectrum is VASP's, of independent electrons on a 3×3×3 mesh, with the empty bands raised by HSE06's shift. Tauc's line is fitted where α is 30,000 to 200,000 per cm, and no gap is given where it ends well below the cells' lowest transitions. The index is at 633 nm, from our DFT code's ε∞, with that spectrum's dispersion.", "check_against_measurements": {"summary": "Against measurements on dense films and bulk glasses of oxides and oxynitrides, this method's mean error, and its root-mean-square error in a change, were: density 1% low and 5% (45 cases); Young's modulus 18% low and 21% (29 cases); index 1% high and 3% (34 cases); dielectric constant κ 3% low and 37% (76 cases); Tauc gap 13% low and 23% (31 cases, and 1 with no value). Over amorphous materials of all sorts, they were 1% high and 2% for 50 bond lengths, and 1% high and 13% for 53 coordination numbers. No formation energy or thermal conductivity was compared. Those cases had ε∞ from VASP's finite field at one k-point, so the index and κ with our DFT code's ε∞ haven't been compared with measurements.", "properties": {"density": {"bar": "met", "least_change_taken_as_resolved": "12%"}, "Young's modulus": {"bar": "missed, with an error in a change of 21% (23% among films), against a bar of 11% and 64% for predicting no change", "least_change_taken_as_resolved": "26%"}, "refractive index": {"bar": "missed, with an error in a change of 4.1% among films, against a bar of 3.5% and 19% for predicting no change", "least_change_taken_as_resolved": "7%"}, "dielectric constant κ": {"bar": "missed, with an error in a change of 37% (45% among films), against a bar of 15% and 90% for predicting no change", "least_change_taken_as_resolved": "57%"}, "mean bond length": {"bar": "missed, with an error in a change of 2.7% among films, against a bar of 2% and 22% for predicting no change", "least_change_taken_as_resolved": "4%"}, "mean coordination number": {"bar": "missed, with an error in a change of 13% (15% among films), against a bar of 10% and 69% for predicting no change", "least_change_taken_as_resolved": "17%"}}}, "atoms_in_the_cell": {"Ga": 17, "In": 11, "O": 56, "Zn": 14}, "density_g_per_cm3": 5.839, "youngs_modulus_gpa": 105.012, "mean_coordination": 4.714, "mean_bond_length_angstrom": 2.009, "formation_energy_ev_per_atom": -1.818, "static_dielectric_constant": 13.626, "refractive_index": 2.045, "bulk_modulus_gpa": 112.014, "shear_modulus_gpa": 39.074, "electronic_dielectric_constant": 4.001, "hse06_gap_between_levels_at_gamma_ev": 2.782, "failures": [], "structure_from_the_learned_potential": {"cubic_cell_side_angstrom": 10.69, "positions_angstrom": {"Ga": [[0.418, 7.368, 10.649], [0.172, 9.219, 2.338], [3.239, 7.413, 8.514], [1.959, 0.176, 3.778], [9.914, 1.198, 4.729], [8.684, 3.989, 2.898], [0.56, 8.034, 5.152], [0.078, 1.998, 2.222], [5.933, 4.57, 8.091], [2.418, 2.327, 6.039], [6.716, 10.218, 1.147], [9.096, 9.847, 7.276], [3.094, 6.22, 1.493], [4.769, 1.441, 10.572], [1.325, 5.031, 7.943], [3.209, 3.881, 10.007], [1.99, 0.759, 0.771]], "In": [[10.51, 2.088, 7.8], [8.917, 6.642, 8.094], [5.935, 4.138, 1.553], [6.31, 9.503, 8.481], [3.781, 9.078, 0.81], [5.589, 3.628, 4.795], [3.086, 5.765, 5.269], [10.341, 4.159, 0.01], [3.857, 9.378, 5.626], [6.153, 7.14, 6.148], [7.621, 1.974, 9.553]], "O": [[1.818, 9.308, 4.892], [8.16, 6.304, 6.156], [5.156, 0.562, 8.968], [9.676, 6.203, 10.196], [3.418, 1.102, 6.943], [3.645, 7.21, 10.346], [6.816, 10.451, 2.952], [6.031, 8.919, 10.657], [2.552, 10.192, 10.188], [8.011, 0.368, 0.171], [1.235, 7.535, 9.045], [3.923, 4.673, 0.816], [1.972, 9.85, 2.02], [6.953, 4.494, 3.45], [6.001, 9.378, 6.252], [5.542, 5.086, 6.325], [9.607, 5.186, 3.955], [3.053, 2.089, 10.534], [7.05, 5.691, 9.083], [1.266, 6.685, 1.429], [6.08, 2.68, 0.076], [3.767, 0.215, 4.223], [1.081, 6.28, 5.083], [1.087, 1.391, 5.15], [2.785, 5.968, 7.413], [7.029, 7.777, 4.119], [4.355, 3.747, 8.605], [9.375, 2.572, 6.084], [5.215, 7.585, 8.189], [8.333, 4.131, 1.079], [7.817, 0.448, 7.981], [10.636, 0.191, 3.2], [4.344, 7.379, 5.1], [0.262, 3.87, 1.944], [9.256, 2.278, 3.315], [10.251, 8.895, 0.628], [8.217, 8.568, 8.349], [6.794, 2.94, 7.843], [10.197, 8.041, 3.589], [2.745, 5.249, 3.138], [2.943, 9.038, 7.561], [3.363, 3.598, 5.115], [4.873, 0.231, 1.253], [4.906, 2.82, 2.882], [0.224, 1.265, 0.504], [1.997, 1.757, 2.503], [10.322, 8.45, 6.711], [10.25, 5.151, 7.542], [5.994, 1.732, 5.45], [9.47, 2.869, 9.355], [1.473, 3.212, 7.361], [4.059, 7.634, 2.25], [10.518, 0.016, 8.355], [6.332, 6.239, 1.176], [1.518, 4.588, 9.75], [8.789, 10.608, 5.532]], "Zn": [[7.628, 1.661, 6.414], [5.1, 1.934, 7.405], [7.951, 5.887, 0.263], [8.686, 6.884, 4.25], [5.286, 0.938, 3.346], [9.504, 4.644, 5.84], [3.182, 0.094, 8.519], [7.209, 9.714, 4.663], [3.015, 3.35, 2.941], [0.733, 5.602, 3.127], [9.818, 10.548, 10.349], [5.805, 7.287, 2.808], [1.015, 9.114, 7.955], [5.652, 6.989, 10.107]]}}, "structure_relaxed_by_dft": {"cubic_cell_side_angstrom": 10.66, "positions_angstrom": {"Ga": [[0.417, 7.335, 10.609], [0.183, 9.16, 2.318], [3.243, 7.384, 8.484], [1.961, 0.166, 3.749], [9.885, 1.178, 4.711], [8.655, 3.977, 2.903], [0.565, 7.992, 5.139], [0.061, 1.979, 2.219], [5.907, 4.569, 8.051], [2.414, 2.317, 6.023], [6.694, 10.188, 1.144], [9.08, 9.81, 7.267], [3.092, 6.212, 1.479], [4.76, 1.465, 10.545], [1.313, 5.044, 7.921], [3.19, 3.876, 9.955], [1.969, 0.758, 0.744]], "In": [[10.488, 2.083, 7.784], [8.894, 6.621, 8.087], [5.924, 4.155, 1.548], [6.301, 9.484, 8.473], [3.768, 9.066, 0.804], [5.572, 3.615, 4.775], [3.12, 5.747, 5.257], [10.31, 4.136, 0.023], [3.851, 9.391, 5.629], [6.134, 7.138, 6.142], [7.596, 1.997, 9.516]], "O": [[1.815, 9.28, 4.884], [8.112, 6.265, 6.164], [5.145, 0.572, 8.942], [9.641, 6.177, 10.175], [3.417, 1.058, 6.89], [3.618, 7.199, 10.328], [6.82, 10.436, 2.946], [5.998, 8.893, 10.622], [2.514, 10.146, 10.136], [7.973, 0.379, 0.153], [1.221, 7.457, 8.986], [3.944, 4.682, 0.773], [1.972, 9.81, 1.995], [6.93, 4.512, 3.459], [5.988, 9.377, 6.263], [5.488, 5.088, 6.284], [9.588, 5.159, 3.968], [3.03, 2.087, 10.491], [7.013, 5.672, 9.086], [1.255, 6.673, 1.441], [6.071, 2.703, 0.071], [3.772, 0.206, 4.185], [1.108, 6.241, 5.083], [1.087, 1.385, 5.117], [2.815, 5.926, 7.391], [7.021, 7.77, 4.135], [4.343, 3.696, 8.554], [9.357, 2.554, 6.064], [5.206, 7.558, 8.168], [8.306, 4.122, 1.079], [7.81, 0.456, 7.968], [10.596, 0.17, 3.176], [4.342, 7.392, 5.072], [0.262, 3.86, 1.961], [9.192, 2.25, 3.303], [10.215, 8.868, 0.602], [8.199, 8.542, 8.357], [6.793, 2.95, 7.786], [10.164, 7.993, 3.578], [2.777, 5.233, 3.124], [2.939, 9.01, 7.545], [3.361, 3.577, 5.086], [4.852, 0.243, 1.254], [4.902, 2.826, 2.857], [0.204, 1.286, 0.48], [1.99, 1.743, 2.481], [10.281, 8.392, 6.699], [10.209, 5.126, 7.524], [5.972, 1.714, 5.418], [9.44, 2.879, 9.318], [1.488, 3.2, 7.364], [4.031, 7.638, 2.256], [10.511, 0.01, 8.326], [6.318, 6.257, 1.212], [1.5, 4.595, 9.737], [8.772, 10.56, 5.523]], "Zn": [[7.605, 1.641, 6.383], [5.085, 1.931, 7.378], [7.931, 5.903, 0.295], [8.657, 6.846, 4.258], [5.288, 0.952, 3.33], [9.442, 4.6, 5.842], [3.174, 0.108, 8.496], [7.188, 9.701, 4.662], [3.0, 3.326, 2.932], [0.746, 5.573, 3.139], [9.774, 10.52, 10.308], [5.758, 7.302, 2.858], [1.018, 9.074, 7.935], [5.631, 6.955, 10.091]]}}, "run_times": ["r²SCAN response to a field in our DFT code, 4 runs (98 atoms): 24 to 29 s each on one H100."]}